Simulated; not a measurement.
{"formula": "Ge4Sb2Te7", "space_group": "R-3m", "property": "Seebeck coefficient against doping and temperature", "of": {"carriers": "holes"}, "method": {"name": "Boltzmann equation at a constant relaxation time, on HSE06's bands with spin–orbit coupling, as our own script fitted them to its levels and r²SCAN's", "program": "The DFT code and BoltzTraP2 26.3.1", "known_error": "In our tests on five undoped semimetals at 300 K, it had the wrong sign in two, and missed the measured coefficients by 8 to 79 μV/K, while it gave another, Fe₂VAl, a false gap of about 1 eV. In later tests with the DFT code on ScAs and WSi₂, whose bands overlap by over 1 eV, it had the right signs, and missed their small coefficients by up to 7 μV/K. In our tests on 16 doped crystals with gaps under 1 eV in r²SCAN, it missed 66 measured coefficients by 20 μV/K in the median, and nine in ten by under 70."}, "notes": ["BoltzTraP2 interpolated the bands from 98 k-points that symmetry leaves distinct, and misses further points near the edges by about 14 meV.", "The undoped values hang on the gap, and the coefficient above all on the assumption that electrons and holes have the same relaxation time. At 300 K they hold only for a perfect crystal, since a real one's defects can outnumber so few carriers.", "Each mass is that of one parabolic band with as many holes and the same conductivity or Seebeck coefficient. Those are of the holes alone, and count the undoped crystal's own among them.", "The values without an axis are for grains of all orientations side by side.", "While one sign of carrier conducts, the coefficient depends on how the relaxation time changes with energy, and not on its length. The second set of values has scattering in proportion to the density of states, which in doped crystals missed measurements by more, nearly always falling short, and sometimes had the wrong sign.", "The highest power factor is sought among the dopings of 10¹⁷ to 10²¹ per cm³ that give the coefficient the carriers' own sign, and leave the Fermi level within 0.5 eV of the gap.", "Doping only moves the Fermi level in the static crystal's bands, which is crude at 10²¹ per cm³. Phonon drag and polarons are left out, and whether the crystal can be so doped or so heated isn't calculated.", "The remaining notes are on the crystal's structure and ground state.", "The ground state's two gaps alone don't show whether spin–orbit coupling has inverted the bands.", "Without spin–orbit coupling, a narrow gap in r²SCAN+rVV10 of a compound of Sb, Te, Hg or Tl can be too wide as well as too narrow.", "With spin–orbit coupling a gap in r²SCAN+rVV10 is usually too narrow, unless the bands are inverted, so it needn't be nearer the real one than the gap without."], "caution": "Some of these results are doubtful; see the notes after them.", "values": {"seebeck_coefficient_microvolt_per_K": null}, "structure": {"cell": {"a": 4.23, "c": 72.338}, "sites": [["Ge", "6c", 0, 0, 0.0708], ["Ge", "6c", 0, 0, 0.3098], ["Sb", "6c", 0, 0, 0.4553], ["Te", "3a", 0, 0, 0], ["Te", "6c", 0, 0, 0.1456], ["Te", "6c", 0, 0, 0.2394], ["Te", "6c", 0, 0, 0.3804]], "relaxed_in": "r²SCAN+rVV10", "starting_structure": "a calculated one, made by putting other elements into a structure from the Materials Project or the Crystallography Open Database and relaxing it with the learned potential PET-OMat"}, "ground_state": {"method": "r²SCAN+rVV10", "program": "dft", "energy_above_hull_meV_per_atom": 27, "magnetic_order": "none"}, "notes_on_the_results": {"notes": ["The interpolation misses further points near the edges by about 14 meV, which is more than our check allows. So the figures are only a guide, and aren't counted as this crystal's values.", "The bands are r²SCAN's, corrected by a fit to HSE06's own levels at 46 k-points. Near the edges the fit misses a point that is left out of it by about 14 meV, on average.", "The bands have a gap of 0.29 eV, against a gap of 0.07 eV in r²SCAN with spin–orbit coupling. HSE06 was made self-consistent on a thin k-mesh, which can widen a narrow gap by about 0.05 eV.", "Within 0.3 eV of their top, the valence bands have maxima at Γ (one valley), at a point near k = (0, 0.17, 1.24) (6 valleys, 0.16 eV lower) and at the zone-boundary point k = (0, 0, 1.5) (one valley, 0.25 eV lower). Here k is in the reciprocal axes of the conventional cell. Valleys with a barrier of under 15 meV between them count as one.", "The undoped crystal's own electrons and holes change the coefficient by 10 μV/K or more up to 10¹⁸ per cm³ at 600 K and up to 10¹⁹ at 900 K, and the second set's often at heavier doping and lower temperature too. Those values hang on the gap, and on giving electrons and holes the same relaxation time."]}, "run_times": {"this_property": ["r²SCAN single point, 2 runs (13 atoms): 7 s (49 k-points) and 11 s (121 k-points) on 4 vCPUs (AMD EPYC).", "r²SCAN single point with band energies (13 atoms, 64 k-points, bands at 58 k-points): 9 s on 16 vCPUs (AMD EPYC).", "r²SCAN single point with band energies, 2 runs (13 atoms, 64 k-points): 22 s (bands at 3 k-points) and 49 s (bands at 37 k-points) on 4 vCPUs (Intel Xeon).", "r²SCAN+SOC single point with band energies, 5 runs (13 atoms, 49 k-points): from 13 s (bands at 18 k-points) to 2.4 min (bands at 58 k-points) on 16 vCPUs (AMD EPYC), summing to 3.5 min.", "Gaussian-process model of a hybrid's correction to the bands, 4 runs: 1 s each on 4 vCPUs (Intel Xeon), summing to 4 s.", "HSE06+SOC single point with band energies, 7 runs (13 atoms, 16 k-points, bands at 6 k-points, light settings): 86 s to 3.8 min each on 32 vCPUs, summing to 13 min.", "BoltzTraP2, band interpolation and Boltzmann transport (13 atoms, 14 bands, 98 irreducible k-points): 6 s on 4 vCPUs (Intel Xeon).", "BoltzTraP2, band interpolation and search for valleys (13 atoms, 14 bands, 98 irreducible k-points): 6 s on 4 vCPUs (Intel Xeon).", "Together these used 8.2 vCPU-hours."]}}